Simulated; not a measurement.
{"material": "amorphous Sn₅₃Zn₄₇ oxide", "family": "amorphous oxide semiconductors", "design": {"base": "Zn", "second": "Sn", "second_percent": 53, "third": null, "third_percent": 0, "fourth": null, "fourth_percent": 0}, "nominal_atomic_percent": {"O": 60.47, "Sn": 20.95, "Zn": 18.58}, "method": "One cell of this glass, which learned potentials quenched from the melt and DFT then relaxed. One cell's values scatter about the glass's. Springs kept the hot anions from pairing. So fast a quench leaves more disorder than a real glass has, and the composition may really crystallise or unmix. VASP then calculated the cells in r²SCAN+rVV10 at one k-point, without spin. A cell counts as relaxed if no force is over 0.15 eV/Å. A learned potential proposes how the ions follow a strain or a field, and directions in which it slides are pinned. That can leave one cell's modulus a fifth too high. The moduli are Voigt's averages, an upper bound. Neighbours are counted within 1.32 times the cation's usual distance to its three nearest anions, and their means are over the cations. The mean bond length averages each kind of bond's median. The formation energy is from the elements' crystals and molecules, whose runs had their own cutoff and k-meshes, with no correction. The electrons' responses are plain r²SCAN's. The spectrum is of independent electrons on a finer mesh, with the empty bands raised by HSE06's shift. Tauc's line is fitted where α is 30,000 to 200,000 per cm, and no gap is given where it ends well below the cells' lowest transitions. The index is at 633 nm, from ε∞ in a finite field, with that spectrum's dispersion.", "check_against_measurements": {"summary": "Against measurements on dense films and bulk glasses of oxides and oxynitrides, this method's mean error, and its root-mean-square error in a change, were: density 1% low and 5% (45 cases); Young's modulus 18% low and 21% (29 cases); index 1% high and 3% (34 cases); dielectric constant κ 3% low and 37% (76 cases); Tauc gap 13% low and 23% (31 cases, and 1 with no value). Over amorphous materials of all sorts, they were 1% high and 2% for 50 bond lengths, and 1% high and 13% for 53 coordination numbers. No formation energy or thermal conductivity was compared.", "properties": {"density": {"bar": "met", "least_change_taken_as_resolved": "12%"}, "Young's modulus": {"bar": "missed, with an error in a change of 21% (23% among films), against a bar of 11% and 64% for predicting no change", "least_change_taken_as_resolved": "26%"}, "refractive index": {"bar": "missed, with an error in a change of 4.1% among films, against a bar of 3.5% and 19% for predicting no change", "least_change_taken_as_resolved": "7%"}, "dielectric constant κ": {"bar": "missed, with an error in a change of 37% (45% among films), against a bar of 15% and 90% for predicting no change", "least_change_taken_as_resolved": "57%"}, "mean bond length": {"bar": "missed, with an error in a change of 2.7% among films, against a bar of 2% and 22% for predicting no change", "least_change_taken_as_resolved": "4%"}, "mean coordination number": {"bar": "missed, with an error in a change of 13% (15% among films), against a bar of 10% and 69% for predicting no change", "least_change_taken_as_resolved": "17%"}}}, "atoms_in_the_cell": {"O": 61, "Sn": 21, "Zn": 19}, "density_g_per_cm3": 6.211, "youngs_modulus_gpa": 108.757, "mean_coordination": 5.175, "mean_bond_length_angstrom": 2.035, "formation_energy_ev_per_atom": -1.698, "static_dielectric_constant": 14.489, "bulk_modulus_gpa": 108.691, "shear_modulus_gpa": 40.787, "hse06_gap_between_levels_at_gamma_ev": 2.17, "failures": [], "structure_from_the_learned_potential": {"cubic_cell_side_angstrom": 10.813, "positions_angstrom": {"O": [[5.463, 8.535, 4.617], [7.359, 0.049, 8.168], [8.875, 7.725, 3.733], [0.896, 7.988, 4.465], [0.083, 3.559, 6.088], [3.195, 8.56, 2.498], [4.115, 4.216, 7.552], [5.417, 1.441, 5.969], [1.411, 0.95, 9.929], [10.7, 6.902, 1.712], [1.551, 4.071, 3.181], [2.614, 2.133, 6.645], [3.854, 10.382, 0.807], [4.365, 0.65, 8.917], [1.082, 1.649, 4.452], [7.84, 7.126, 0.49], [2.748, 1.678, 1.94], [6.597, 6.297, 3.336], [1.541, 9.656, 7.364], [3.105, 10.448, 4.777], [8.909, 2.263, 4.128], [7.558, 3.959, 0.56], [9.798, 9.085, 7.839], [4.897, 0.55, 3.149], [9.674, 10.289, 10.264], [1.961, 5.287, 5.779], [5.901, 6.182, 6.178], [3.981, 3.425, 4.376], [2.292, 5.721, 0.146], [0.922, 10.263, 2.307], [7.101, 8.125, 9.042], [9.935, 10.346, 5.321], [8.442, 1.601, 6.58], [4.729, 7.127, 0.942], [6.319, 2.978, 8.789], [1.249, 4.024, 8.663], [7.788, 0.953, 1.773], [5.072, 9.598, 6.983], [10.173, 2.249, 1.511], [6.652, 3.923, 5.824], [10.153, 6.684, 6.674], [3.145, 7.746, 6.326], [4.749, 4.246, 1.552], [6.604, 10.08, 10.59], [6.439, 9.117, 2.295], [7.203, 10.694, 4.866], [0.077, 0.96, 7.524], [5.204, 5.372, 9.607], [9.236, 9.514, 1.932], [1.545, 8.659, 9.905], [3.643, 3.128, 10.107], [6.506, 2.894, 3.263], [3.885, 6.166, 3.583], [5.237, 1.81, 0.769], [4.297, 8.439, 9.332], [9.373, 2.838, 9.359], [7.805, 5.436, 8.292], [9.991, 6.244, 9.429], [1.953, 6.394, 8.404], [7.843, 8.249, 6.448], [9.175, 4.746, 2.658]], "Sn": [[0.559, 5.24, 7.226], [10.241, 1.678, 5.631], [5.686, 3.628, 10.644], [2.693, 8.227, 8.159], [5.734, 9.888, 8.829], [7.107, 2.155, 5.106], [2.076, 3.398, 5.145], [8.715, 7.247, 8.083], [5.105, 10.462, 5.148], [8.357, 2.878, 2.184], [3.299, 1.201, 10.544], [0.339, 10.236, 8.976], [8.371, 10.194, 6.605], [2.835, 10.508, 2.764], [4.54, 2.61, 2.669], [6.021, 0.055, 1.442], [10.738, 8.592, 2.869], [3.039, 4.84, 9.224], [8.318, 6.474, 2.237], [6.084, 4.711, 7.6], [5.06, 7.699, 2.837]], "Zn": [[4.348, 2.158, 7.516], [9.804, 0.42, 1.115], [0.338, 2.377, 8.879], [0.926, 2.309, 2.537], [3.398, 5.606, 1.698], [0.705, 6.804, 10.478], [0.081, 8.603, 6.102], [6.064, 7.02, 10.333], [5.017, 7.768, 6.407], [5.297, 4.968, 4.61], [0.266, 5.245, 2.642], [8.28, 9.002, 10.784], [2.477, 6.877, 4.746], [7.32, 7.163, 5.003], [8.001, 9.683, 3.402], [2.052, 0.385, 6.253], [8.858, 4.599, 9.805], [7.978, 1.869, 8.58], [3.345, 8.48, 0.37]]}}, "structure_relaxed_by_dft": {"cubic_cell_side_angstrom": 10.8, "positions_angstrom": {"O": [[5.444, 8.532, 4.603], [7.349, 0.05, 8.156], [8.869, 7.692, 3.72], [0.893, 7.979, 4.46], [0.07, 3.557, 6.066], [3.173, 8.552, 2.519], [4.097, 4.22, 7.531], [5.412, 1.446, 5.973], [1.411, 0.937, 9.918], [10.729, 6.906, 1.693], [1.592, 4.088, 3.153], [2.61, 2.136, 6.636], [3.844, 10.362, 0.809], [4.356, 0.644, 8.914], [1.089, 1.663, 4.424], [7.822, 7.11, 0.485], [2.749, 1.684, 1.931], [6.579, 6.273, 3.332], [1.544, 9.629, 7.365], [3.089, 10.465, 4.777], [8.905, 2.264, 4.119], [7.548, 3.968, 0.572], [9.783, 9.074, 7.835], [4.896, 0.55, 3.151], [9.668, 10.266, 10.254], [1.956, 5.282, 5.765], [5.91, 6.176, 6.165], [3.988, 3.414, 4.374], [2.273, 5.7, 0.144], [0.91, 10.257, 2.289], [7.084, 8.117, 9.026], [9.925, 10.332, 5.297], [8.443, 1.603, 6.577], [4.703, 7.114, 0.941], [6.306, 2.973, 8.779], [1.237, 4.012, 8.65], [7.782, 0.948, 1.779], [5.061, 9.596, 6.972], [10.164, 2.251, 1.495], [6.667, 3.917, 5.824], [10.139, 6.674, 6.674], [3.154, 7.737, 6.318], [4.744, 4.246, 1.551], [6.606, 10.084, 10.574], [6.426, 9.097, 2.286], [7.19, 10.689, 4.864], [0.092, 0.952, 7.504], [5.186, 5.368, 9.59], [9.218, 9.495, 1.93], [1.557, 8.643, 9.908], [3.632, 3.126, 10.096], [6.503, 2.898, 3.265], [3.876, 6.152, 3.578], [5.24, 1.81, 0.763], [4.299, 8.422, 9.319], [9.357, 2.833, 9.363], [7.79, 5.428, 8.283], [9.959, 6.253, 9.436], [1.939, 6.382, 8.38], [7.83, 8.242, 6.438], [9.187, 4.737, 2.642]], "Sn": [[0.553, 5.22, 7.203], [10.233, 1.677, 5.611], [5.681, 3.631, 10.631], [2.698, 8.202, 8.152], [5.73, 9.871, 8.819], [7.104, 2.149, 5.106], [2.088, 3.396, 5.132], [8.697, 7.239, 8.079], [5.09, 10.458, 5.142], [8.354, 2.871, 2.183], [3.295, 1.201, 10.539], [0.343, 10.215, 8.967], [8.366, 10.181, 6.597], [2.821, 10.503, 2.764], [4.543, 2.607, 2.664], [6.015, 0.054, 1.442], [10.725, 8.581, 2.865], [3.024, 4.833, 9.211], [8.288, 6.446, 2.228], [6.068, 4.708, 7.588], [5.039, 7.684, 2.83]], "Zn": [[4.346, 2.157, 7.517], [9.806, 0.414, 1.117], [0.335, 2.361, 8.887], [0.933, 2.33, 2.507], [3.347, 5.567, 1.719], [0.689, 6.801, 10.487], [0.087, 8.588, 6.103], [6.04, 7.016, 10.318], [5.033, 7.765, 6.394], [5.308, 4.959, 4.588], [0.286, 5.253, 2.624], [8.268, 8.992, 10.787], [2.478, 6.876, 4.736], [7.331, 7.136, 4.995], [7.979, 9.682, 3.398], [2.034, 0.383, 6.27], [8.851, 4.604, 9.801], [7.967, 1.869, 8.571], [3.315, 8.457, 0.374]]}}, "run_times": ["melt and quench on the learned potential PET-MAD-S 1.6, 6 runs (99 to 101 atoms): 5,002 to 11,891 s each on 4 vCPUs (AMD EPYC, Intel Xeon).", "r²SCAN+rVV10 relaxation in VASP, 6 runs (99 to 101 atoms): 692 to 1,777 s each on 16 vCPUs (AMD EPYC, Intel Xeon).", "r²SCAN response to a field in VASP, 4 runs (99 to 101 atoms): 1,557 to 2,090 s each on 16 vCPUs (Intel Xeon).", "r²SCAN+rVV10 force constants in VASP, 4 runs (99 to 101 atoms): 1,580 to 1,918 s each on 16 vCPUs (AMD EPYC, Intel Xeon).", "r²SCAN+rVV10 elastic constants in VASP, 6 runs (99 to 101 atoms): 2,300 to 3,432 s each on 16 vCPUs (AMD EPYC, Intel Xeon).", "HSE06 levels in VASP, 4 runs (99 to 101 atoms): 222 to 334 s each on 16 vCPUs (AMD EPYC, Intel Xeon).", "r²SCAN optical spectrum in VASP, 4 runs (99 to 101 atoms): 1,175 to 1,762 s each on 16 vCPUs (AMD EPYC, Intel Xeon)."]}